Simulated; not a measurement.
{"formula": "La4NiO8", "space_group": "Cmmm", "property": "orbital make-up of the electronic states", "method": {"name": "r²SCAN+U (U = 2.4 eV on Ni), with Löwdin's projections of the states", "program": "our DFT code", "known_error": "In our tests on eleven compounds of Cr to Ni, VASP's U, which acts on other orbitals than our DFT code's, gave the d states 1 to 9 points more of the valence edge, in one made the lowest empty state another band's, and moved the d states' centre up by up to 0.4 eV and the anion's p down by up to 0.6 in the five where those were compared, while another choice of orbitals often changes a share by 10 to 60% of itself."}, "notes": ["Our DFT code projects the states on free atoms' orbitals, made orthogonal by Löwdin's method, and our own script averages over energy, so counts and shares are approximate.", "A shell's centre is the mean energy of the middle 80% of its filled states, over all its element's atoms, and its marks are the means around their 10% and 90% points. Its count includes its share of the bonds, so a formally empty shell has one too.", "What a shell has below the lowest energy that is counted, as in the 2s bands of N, O and F, is left out, so its count can be short.", "Energies are from the valence-band top, and states are counted down to −12 eV. A shell may have gaps between its marks, so its centre is a mean and needn't be a level. Weight in a distant band can pull a mark far out, and the centre too.", "The U lowers the filled states of the shell that it acts on and raises the empty ones, so these figures depend on its size.", "The shares of the highest filled and the lowest empty state are means over any states that are degenerate with them. Those within 0.3 eV can differ, since a flatter band nearby can outweigh that state.", "The rest of the states lies in shells that aren't named, such as most elements' outer s, or in no orbital, as between the atoms. Most metals' empty p shells aren't projected on, so their neighbours' counts and shares take in part of that weight.", "The d shell of La is wide enough to take in part of the neighbours' states, so its weight in the filled states can be too high.", "The f shell of La is empty in the free atom, so its count is mixed in from other states, and its weight in the filled states depends much on the projection.", "The remaining notes are on the crystal's structure and ground state.", "In a compound of low-spin Fe, Co or Ni without moments, the gap in r²SCAN+U can be too wide as well as too narrow."], "structure": {"cell": {"a": 5.307, "b": 12.716, "c": 5.315}, "sites": [["La", "4i", 0, 0.3674, 0], ["La", "4j", 0, 0.1336, 0.5], ["Ni", "2a", 0, 0, 0], ["O", "4i", 0, 0.157, 0], ["O", "4j", 0, 0.3123, 0.5], ["O", "8o", 0.2484, 0, 0.2373]], "relaxed_in": "r²SCAN+U (U = 2.4 eV on Ni)", "starting_structure": "a calculated one from the Alexandria database"}, "values": {"filled_shells": {"La 5d": {"electrons_per_atom": 1.1, "centre_eV": -2.43, "lower_mark_eV": -4.6, "upper_mark_eV": -1.0}, "La 4f": {"electrons_per_atom": 0.2, "centre_eV": -1.63, "lower_mark_eV": -3.7, "upper_mark_eV": -0.5}, "Ni 3d": {"electrons_per_atom": 8.0, "centre_eV": -3.98, "lower_mark_eV": -5.2, "upper_mark_eV": -1.2}, "O 2p": {"electrons_per_atom": 4.8, "centre_eV": -2.05, "lower_mark_eV": -4.4, "upper_mark_eV": -0.6}}, "shares_within_0.3_eV_of_the_valence_band_top_percent": {"O 2p": 87, "La 5d": 4, "La 4f": 2, "Ni 3d": 2, "the rest": 5}, "shares_within_0.3_eV_of_the_conduction_band_bottom_percent": {"Ni 3d": 46, "O 2p": 45, "La 5d": 4, "La 4f": 1, "the rest": 5}, "shares_of_the_highest_filled_state_percent": {"O 2p": 90, "La 5d": 2, "La 4f": 2, "the rest": 6}, "shares_of_the_lowest_empty_state_percent": {"Ni 3d": 48, "O 2p": 40, "La 5d": 6, "La 4f": 1, "the rest": 4}}, "ground_state": {"method": "r²SCAN+U", "program": "our DFT code", "energy_above_hull_meV_per_atom": 81, "magnetic_order": "none"}, "run_times": {"this_property": ["Our DFT code, r²SCAN+U single point with density of states (13 atoms, 5×5×5 k-mesh, 1,584-point k-mesh for the density of states): 23 s on 16 vCPUs (AMD EPYC)."]}}